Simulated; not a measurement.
{"formula": "NiSO4·H2O", "space_group": "C2/c", "property": "the elastic constants, and the bulk, shear and Young's moduli, in HSE06", "method": {"name": "small strains in HSE06, starting from the crystal as relaxed in HSE06", "program": "dft", "run_in": "HSE06", "as_run": ["The DFT code strained the relaxed crystal in HSE06. Its stresses aren't corrected for its coarse k-mesh, since we make no such correction for a magnetic insulator."], "by_quantity": ["bulk modulus: HSE06, Hill's mean"], "in_general": "The crystal is relaxed in HSE06, with D3 dispersion if its ground state is in HSE06+D3 or has layers, chains or molecules, and strained slightly along each independent direction, in its magnetic order. Each cell's atoms are relaxed on a coarse k-mesh, and r²SCAN's change of stress on a fine one corrects for that, except in magnetic, correlated or nearly gapless insulators. The moduli are Hill's means at 0 K. The DFT code relaxes the crystal and each strained cell's atoms, and gives the stresses. Our own scripts combine them and fit the constants."}, "notes": ["The DFT code strained the relaxed crystal in HSE06. Its stresses aren't corrected for its coarse k-mesh, since we make no such correction for a magnetic insulator."], "structure": {"cell": {"a": 6.744, "b": 7.754, "c": 7.454, "beta": 116.16}, "sites": [["Ni", "4c", 0.25, 0.25, 0], ["H", "8f", 0.088, 0.0481, 0.705], ["S", "4e", 0, 0.4137, 0.25], ["O", "4e", 0, 0.8773, 0.25], ["O", "8f", 0.0202, 0.3061, 0.0979], ["O", "8f", 0.1995, 0.4754, 0.8426]], "relaxed_in": "HSE06", "starting_structure": "a measured one from the Crystallography Open Database"}, "values": {"bulk_modulus_in_HSE06_in_GPa": 64, "shear_modulus_in_HSE06_in_GPa": 36, "Young's_modulus_in_HSE06_in_GPa": 90}, "notes_on_the_results": {"notes": ["Elastic constants in GPa (atoms relaxed under strains of about 1%, x along a and y in the plane of a and b): C₁₁ = 155, C₁₂ = 67.2, C₁₃ = 35.9, C₂₂ = 96.6, C₂₃ = 33.0, C₃₃ = 93.4, C₄₄ = 35.2, C₅₅ = 45.0, C₆₆ = 35.6, C₁₅ = −27.4, C₂₅ = −9.6, C₃₅ = −9.6, C₄₆ = 2.5.", "A polycrystal, by Hill's mean: bulk modulus 63.9 GPa, shear modulus 35.5 GPa, Young's modulus 89.9 GPa, Poisson's ratio 0.27."]}, "run_times": {"this_calculation": ["HSE06 relaxation in a fixed cell for the elastic constants, 9 runs (36 atoms, 8 k-points, spin-polarised): from 34 s (5 steps) to 1.7 min (8 steps) on 16 vCPUs, summing to 11 min."]}}